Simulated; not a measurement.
{"formula": "MgAg4In", "space_group": "C2/m", "property": "orbital make-up of the electronic states", "method": {"name": "r²SCAN, with Löwdin's projections of the states", "program": "our DFT code", "known_error": "In our tests on 61 crystals, our DFT code and VASP agreed within 0.05 eV on a centre and 1 point on a share nine times in ten, but another choice of orbitals often changes a share by 10 to 60% of itself, and typically moves a centre by 0.1 eV, or by 0.3 for an early metal's d and 0.7 for a metal's p."}, "notes": ["Our DFT code projects the states on free atoms' orbitals, made orthogonal by Löwdin's method, and our own script averages over energy, so counts and shares are approximate.", "A shell's centre is the mean energy of the middle 80% of its filled states, over all its element's atoms, and its marks are the means around their 10% and 90% points. Its count includes its share of the bonds, so a formally empty shell has one too.", "Energies are from the Fermi level, and states are counted down to −12 eV, or −17 for In 5s and In 5p. A shell may have gaps between its marks, so its centre is a mean and needn't be a level. Weight in a distant band can pull a mark far out, and the centre too.", "Densities of states are of both spins, and are converged to about 5%, except beside narrow peaks and in dips. Those at the Fermi level are averaged over about 0.1 eV, so beside a steep edge they take in its tail.", "These states are calculated without spin–orbit coupling, which would split In 5p."], "caution": "Some of these results are doubtful; see the notes after them.", "values": {"filled_shells": {"Ag 4d": {"electrons_per_atom": 9.8, "centre_eV": -5.17, "lower_mark_eV": -6.2, "upper_mark_eV": -4.1}, "In 5s": {"electrons_per_atom": 1.4, "centre_eV": -6.1, "lower_mark_eV": -8.3, "upper_mark_eV": -1.3}, "In 5p": {"electrons_per_atom": 3.0, "centre_eV": -3.16, "lower_mark_eV": -6.4, "upper_mark_eV": -0.6}}, "states_at_the_fermi_level_per_eV_per_atom": 0.25, "mean_states_per_eV_per_atom_in_ranges_from_the_fermi_level": {"−1.5 to 0 eV": 0.28, "−0.3 to 0 eV": 0.27, "0 to 0.3 eV": 0.25, "0 to 1.5 eV": 0.24}, "shares_at_the_fermi_level_percent": {"In 5p": 32, "Ag 4d": 9, "In 5s": 5, "the rest": 53}, "states_at_the_fermi_level_per_eV_per_atom_of_its_element": {"Ag 4d": 0.036, "In 5s": 0.082, "In 5p": 0.48}}, "structure": {"cell": {"a": 4.882, "b": 9.273, "c": 4.876, "beta": 98.36}, "sites": [["Mg", "2a", 0, 0, 0], ["Ag", "4g", 0, 0.3315, 0], ["Ag", "4h", 0, 0.1662, 0.5], ["In", "2d", 0, 0.5, 0.5]], "relaxed_in": "r²SCAN", "starting_structure": "a calculated one from the Alexandria database"}, "ground_state": {"method": "r²SCAN", "program": "our DFT code", "energy_above_hull_meV_per_atom": 7, "magnetic_order": "none"}, "notes_on_the_results": {"notes": ["Within 1.5 eV of the Fermi level the density of states, per eV and atom and averaged over about 0.1 eV, is highest (0.31) at −0.70 eV. Within 1.5 eV of the Fermi level it is lowest (0.20) at +0.85 eV.", "The rest of the states lies in shells that aren't named, such as most elements' outer s, or in no orbital, as between the atoms. At the Fermi level it is so large that the named shells are a poor description. Most metals' empty p shells aren't projected on, so their neighbours' counts and shares take in part of that weight."]}, "run_times": {"this_property": ["Our DFT code, r²SCAN single point with density of states (6 atoms, 8×8×8 k-mesh, 3,150-point k-mesh for the density of states): 29 s on 16 vCPUs (AMD EPYC)."]}}